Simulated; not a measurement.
{"formula": "CaNb(BO3)2", "space_group": "R-3", "property": "Bader charges", "method": {"name": "r²SCAN, with Bader's analysis of the density", "program": "our DFT code", "known_error": "In our tests on over 100 crystals, our DFT code's and VASP's mean charges of an element differed by 0.01 e in the median, and by about 0.3 e at most, in perchlorates, where our DFT code's match a calculation with all the electrons."}, "notes": ["A Bader charge is not an oxidation state: in a salt it's usually smaller, and in an alloy it also counts how the atoms share the space.", "Our own script averages the atoms' charges, and gives any maximum of the density on a bond between two like atoms of a non-metal or metalloid to those atoms.", "The remaining notes are on the crystal's structure and ground state.", "r²SCAN can choose the wrong magnetic order, or give one to a crystal that really has none."], "caution": "The crystal's structure or ground state is in some doubt; see the notes after the results.", "values": {"mean_charges_e": {"Ca": 1.66, "Nb": 2.59, "B": 2.42, "O": -1.51}, "mean_basin_volumes_Å3": {"Ca": 11.9, "Nb": 10.4, "B": 1.6, "O": 14.2}}, "structure": {"cell": {"a": 4.891, "c": 16.04}, "sites": [["Ca", "3a", 0, 0, 0], ["Nb", "3b", 0, 0, 0.5], ["B", "6c", 0, 0, 0.2421], ["O", "18f", 0.0348, 0.2971, 0.2431]], "relaxed_in": "r²SCAN", "starting_structure": "a calculated one from the Open Quantum Materials Database"}, "ground_state": {"method": "r²SCAN", "program": "our DFT code", "energy_above_hull_meV_per_atom": 64, "magnetic_order": "ferromagnetic", "kind_of_order_is_decided_in_this_method": false}, "notes_on_the_results": {"notes": ["The remaining notes are on the crystal's structure and ground state.", "The magnetic order is undecided, since the lowest states are too close to rank with confidence.", "A distortion to a lower symmetry strains the crystal by up to 1.9% and shifts atoms by up to 0.03 Å, which is averaged out in the structure that is given.", "Without a U, the gap in r²SCAN of a compound with moments on an open d shell can be several times too narrow."]}, "run_times": {"this_property": ["Our DFT code, r²SCAN single point with Bader charges (10 atoms, 378 k-points, spin-polarised): 30 s on 16 vCPUs (AMD EPYC)."]}}